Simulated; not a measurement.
{"formula": "ScZr2In", "space_group": "Cmcm", "property": "Bader charges", "method": {"name": "r²SCAN, with Bader's analysis of the density", "program": "our DFT code", "known_error": "In our tests on over 100 crystals, our DFT code's and VASP's mean charges of an element differed by 0.01 e in the median, and by about 0.3 e at most, in perchlorates, where our DFT code's match a calculation with all the electrons."}, "notes": ["A Bader charge is not an oxidation state: in a salt it's usually smaller, and in an alloy it also counts how the atoms share the space.", "Our own script averages the atoms' charges, and gives any maximum of the density on a bond between two like atoms of a non-metal or metalloid to those atoms.", "Electrons between the atoms, as in an electride, count as an atom's unless the density has a maximum there."], "caution": "The crystal's structure or ground state is in some doubt; see the notes after the results.", "values": {"mean_charges_e": {"Sc": 1.19, "Zr": 0.24, "In": -1.68}, "mean_basin_volumes_Å3": {"Sc": 13.5, "Zr": 22.9, "In": 31.0}}, "structure": {"cell": {"a": 6.289, "b": 11.078, "c": 5.19}, "sites": [["Sc", "4c", 0, 0.1739, 0.25], ["Zr", "8g", 0.2506, 0.4158, 0.25], ["In", "4c", 0, 0.6653, 0.25]], "relaxed_in": "r²SCAN", "starting_structure": "a calculated one from the Open Quantum Materials Database"}, "ground_state": {"method": "r²SCAN", "program": "our DFT code", "energy_above_hull_meV_per_atom": 60, "magnetic_order": "antiferromagnetic"}, "notes_on_the_results": {"notes": ["The remaining notes are on the crystal's structure and ground state.", "Another structure of this formula, one from Alexandria in space group I4/mmm, lies 26 meV per atom below the crystal.", "DFT often gives a metal weak moments that the real one lacks, so this one's may not be real."]}, "run_times": {"this_property": ["Our DFT code, r²SCAN single point with Bader charges (16 atoms, 252 k-points, spin-polarised): 2.1 min on 16 vCPUs (Intel Xeon)."]}}